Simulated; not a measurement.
{"formula": "Ca5SeS4", "space_group": "C2/m", "property": "Seebeck coefficient against doping and temperature", "of": {"carriers": "electrons"}, "method": {"name": "Boltzmann equation at a constant relaxation time, on HSE06's bands with spin–orbit coupling, as our own script fitted them to its levels and r²SCAN's", "program": "The DFT code and BoltzTraP2 26.3.1", "known_error": "In our only tests with gaps over 1 eV in r²SCAN, on three oxides and TiCoSb, whose gaps reach 2.2 eV, it fell short of all 14 measured coefficients, typically by a third. Our checks add no k-points between the lines that a note describes, so a value can occasionally be off by several times what they show, above all where many bands cross near an edge, as in a supercell."}, "notes": ["Each mass is that of one parabolic band with as many electrons and the same conductivity or Seebeck coefficient.", "The values without an axis are for grains of all orientations side by side. In so low a symmetry the axes are the conductivity's principal ones, which are found anew at each doping and temperature.", "While one sign of carrier conducts, the coefficient depends on how the relaxation time changes with energy, and not on its length. The second set of values has scattering in proportion to the density of states, which in doped crystals missed measurements by more, nearly always falling short, and sometimes had the wrong sign.", "The highest power factor is sought among the dopings of 10¹⁷ to 10²¹ per cm³ that give the coefficient the carriers' own sign, and leave the Fermi level within 0.5 eV of the gap.", "Doping only moves the Fermi level in the static crystal's bands, which is crude at 10²¹ per cm³. Phonon drag and polarons are left out, and whether the crystal can be so doped or so heated isn't calculated.", "The remaining notes are on the crystal's structure and ground state.", "The gap in r²SCAN is typically 20 to 30% too narrow, by our tests."], "structure": {"cell": {"a": 13.471, "b": 4.06, "c": 9.952, "beta": 119.5}, "sites": [["Ca", "2a", 0, 0, 0], ["Ca", "4i", 0.2022, 0, 0.805], ["Ca", "4i", 0.3968, 0, 0.6038], ["Se", "2c", 0, 0, 0.5], ["S", "4i", 0.2004, 0, 0.298], ["S", "4i", 0.4006, 0, 0.0993]], "relaxed_in": "r²SCAN", "starting_structure": "a calculated one from the Alexandria database"}, "values": {"net_doping_per_cm3": [1e+18, 1e+19, 1e+20, 1e+21], "seebeck_coefficient_microvolt_per_K": {"300 K": [-493, -298, -123, -31], "600 K": [-584, -386, -198, -61], "900 K": [-637, -439, -246, -87]}, "seebeck_coefficient_with_scattering_by_density_of_states_microvolt_per_K": {"300 K": [-449, -255, -90, -18], "600 K": [-537, -341, -156, -37], "900 K": [-589, -392, -201, -56]}, "seebeck_coefficient_by_axis_microvolt_per_K": {"best conducting": {"300 K": [-493, -297, -123, -32], "600 K": [-584, -386, -198, -62], "900 K": [-637, -439, -246, -88]}, "second": {"300 K": [-494, -298, -123, -30], "600 K": [-584, -386, -198, -61], "900 K": [-637, -439, -246, -90]}, "third": {"300 K": [-494, -298, -123, -32], "600 K": [-584, -386, -198, -61], "900 K": [-637, -439, -245, -84]}}, "conductivity_over_relaxation_time_1e18_per_ohm_m_s": {"300 K": [0.07, 0.7, 6.8, 62], "600 K": [0.068, 0.68, 6.7, 62], "900 K": [0.066, 0.66, 6.6, 62]}, "conductivity_over_relaxation_time_by_axis_1e18_per_ohm_m_s": {"best conducting": {"300 K": [0.07, 0.7, 6.9, 63], "600 K": [0.068, 0.68, 6.7, 63], "900 K": [0.067, 0.66, 6.6, 62]}, "second": {"300 K": [0.07, 0.7, 6.8, 62], "600 K": [0.068, 0.68, 6.7, 62], "900 K": [0.066, 0.66, 6.6, 62]}, "third": {"300 K": [0.069, 0.69, 6.8, 62], "600 K": [0.068, 0.68, 6.7, 62], "900 K": [0.066, 0.66, 6.6, 61]}}, "fermi_level_above_the_conduction_band_bottom_eV": {"300 K": [-0.08, -0.02, 0.07, 0.34], "600 K": [-0.22, -0.1, 0.04, 0.34], "900 K": [-0.38, -0.2, 0.0, 0.33]}, "conductivity_mass_in_electron_masses": {"300 K": [0.4, 0.41, 0.41, 0.45], "600 K": [0.41, 0.42, 0.42, 0.45], "900 K": [0.42, 0.42, 0.43, 0.46]}, "seebeck_mass_in_electron_masses": {"300 K": [1.0, 1.0, 1.0, 1.0], "600 K": [1.0, 1.0, 1.0, 1.0], "900 K": [1.0, 1.0, 1.0, 1.0]}, "highest_power_factor_over_relaxation_time_1e10_W_per_m_K2_s": {"300 K": 10, "600 K": 29, "900 K": 52}, "doping_at_that_power_factor_per_cm3": {"300 K": 9e+19, "600 K": 2e+20, "900 K": 4e+20}, "seebeck_coefficient_at_that_power_factor_microvolt_per_K": {"300 K": -133, "600 K": -134, "900 K": -137}, "gap_of_these_bands_eV": 3.17}, "ground_state": {"method": "r²SCAN", "program": "dft", "energy_above_hull_meV_per_atom": 6, "magnetic_order": "none"}, "notes_on_the_results": {"notes": ["The bands are r²SCAN's, corrected by a fit to HSE06's own levels at 42 k-points. Near the edges the fit misses a point that is left out of it by about 1 meV, on average.", "The bands have a gap of 3.17 eV, against a gap of 2.61 eV in r²SCAN with spin–orbit coupling.", "Within 0.3 eV of their bottom, the conduction bands have minima at the zone-boundary point k = (0.5, 0.5, 0) (2 valleys) and at the zone-boundary point k = (1, 0, 0) (one valley). Here k is in the reciprocal axes of the conventional cell. Valleys with a barrier of under 15 meV between them count as one. Where two bands cross, the interpolation can make the crossing look like a valley.", "The sums count the calculated bands' states within 1.2 eV of the band edges, with BoltzTraP2's limit on the Fermi function's argument (fd._FD_XMAX) set to 60. For the second set, our script finds the mean squared velocity at each energy in bins of 0.005 meV, on up to eight randomly shifted k-meshes.", "BoltzTraP2 interpolated the bands from 1,075 k-points that symmetry leaves distinct, and misses further points near the edges by about 1 meV. The crystal's lattice planes lie up to 8.7 Å apart, so each k-point near a band edge was put on a line of 12 across the zone, at right angles to those planes. As a check, the sums were repeated with lines of half as many, and with a Fourier series that is smoother from one line to the next, each time with other random shifts. That changes the given tables of Seebeck coefficients and conductivities by 4% or less, with a coefficient's size taken as at least 86 μV/K and at most 500."]}, "run_times": {"this_property": ["r²SCAN+SOC single point with band energies, 6 runs (10 atoms, 48 k-points): from 14 s (bands at 53 k-points) to 41 s (bands at 105 k-points) on 16 vCPUs, summing to 3.1 min.", "Gaussian-process model of a hybrid's correction to the bands, 3 runs: 1 to 2 s each on 4 vCPUs (AMD EPYC), summing to 4 s.", "HSE06+SOC single point with band energies, 2 runs (10 atoms, 24 k-points, light settings): 2.2 min (bands at 18 k-points) and 2.8 min (bands at 13 k-points) on 16 vCPUs (Intel Xeon).", "r²SCAN+SOC single point with band energies, 5 runs (10 atoms, 48 k-points): from 55 s (bands at 138 k-points) to 82 s (bands at 139 k-points) on 16 vCPUs (Intel Xeon), summing to 5.3 min.", "BoltzTraP2, band interpolation and Boltzmann transport, 3 runs (10 atoms, 9 bands): from 16 s to 20 s (both of those: 1,075 irreducible k-points) on 4 vCPUs (AMD EPYC), summing to 54 s.", "BoltzTraP2, band interpolation and search for valleys (10 atoms, 9 bands, 387 irreducible k-points): 5 s on 4 vCPUs (AMD EPYC).", "Together these used 3.7 vCPU-hours."]}}